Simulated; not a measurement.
{"title": "Pd dissolved in Ta", "series": ["Guests in Ta, between the sites", "Guests in Ta, on the host's site", "Pd in elemental metals, between the sites", "Pd in elemental metals, on the host's site"], "method": "Plane-wave PAW DFT in our DFT code, in a neutral periodic cell of the ideal crystal, of fixed size, at 0 K, with no zero-point energy or spin–orbit coupling. The learned potential PET-OMat-S 1.0 proposed starting structures, and gives none of the values. r²SCAN relaxed them with quicker settings: a 2×2×2 k-mesh, a smearing of 0.2 eV, coarser grids, larger cores for a host's late metals, and plane waves that fade out around 390 eV. r²SCAN's energies are single points at those structures, on a 5×5×5 mesh (interpolated from a coarser one) with that cutoff at 390 eV and a search for lower electronic and magnetic states, and are extrapolated from a smearing of 0.1 eV to none. PBEsol, RPBE and optB86b-vdW gave single points on the coarse mesh, with spin only where r²SCAN has moments and with those structures stretched to each one's own lattice, and take r²SCAN's correction for the mesh. Tantalum has 13 valence electrons.", "definitions": "A solution energy is that of putting one guest atom in the crystal, and is positive where that costs energy. The guest comes from face-centred cubic Pd. A removed host atom joins the host. A relaxation volume is by how much the defect would swell a free crystal, from the cell's pressure. The strain energy is roughly what that swelling would take off the solution energy, and hasn't been taken off. A route's highest saddle includes the making of any vacancy, and so is its activation energy in equilibrium, along its easiest direction. Routes and sites that aren't listed aren't compared, and may be lower.", "known_errors": "These solution energies haven't been checked against measurements. Fast diffusers' activation energies in Ti and Zr were on average 24% off the measured ones. That misses our mark for the values. In tests, a final mesh 1.6 times as dense moved 9 solution energies by 0.03 eV on average (0.9% of their size, and 0.06 eV at most). Cells of twice the size moved 15 solution energies by 0.05 eV on average (1.4% of their size, and 0.19 eV at most). VASP in our DFT code's place moved 9 solution energies by 0.01 eV on average (0.3% of their size, and 0.03 eV at most).", "host": {"name": "Ta", "structure": "body-centred cubic", "space_group": "Im-3m (229)", "r²SCAN lattice constants, Å": [3.305, 3.305, 3.305], "r²SCAN bulk modulus, GPa": 201, "supercell": "108 sites, at least 14.02 Å from their images"}, "sites": {"on the Ta site": {"solution energy, eV": {"r²SCAN": -0.78, "PBEsol": -0.76, "RPBE": -0.73, "optB86b-vdW": -0.72}, "agreement": "r²SCAN, PBEsol, RPBE and optB86b-vdW put it from -0.78 to -0.72 eV, a spread of 8% of r²SCAN's value.", "in r²SCAN": {"guest's nearest atoms' distances, Å": {"Ta": [2.87, 2.87, 2.87, 2.87, 2.87, 2.87, 2.87, 2.87, 3.32, 3.32, 3.32, 3.32, 3.32, 3.32]}, "guest's Bader charge, e": -1.33, "guest's Bader volume, Å³": 20.5, "guest's moment, μB": 0.0, "relaxation volume, Å³": -4.2, "those distances in the perfect crystal, Å": {"Ta": [2.86, 2.86, 2.86, 2.86, 2.86, 2.86, 2.86, 2.86, 3.31, 3.31, 3.31, 3.31, 3.31, 3.31]}, "guest's distance from the site, Å": 0.0, "largest move of a host atom, Å": 0.02, "strain energy of the fixed cell, eV": 0.01, "atoms around the guest (x y z from it, Å)": "Ta 1.65 1.65 -1.66; Ta -1.66 1.66 -1.66; Ta 1.66 1.66 1.66; Ta 1.65 -1.66 -1.66; Ta -1.66 1.66 1.66; Ta -1.66 -1.66 -1.66; Ta 1.66 -1.66 1.66; Ta -1.66 -1.66 1.66; Ta 0.00 3.32 0.00; Ta 0.00 -3.32 0.00; Ta 0.00 0.00 3.32; Ta 0.00 0.00 -3.32; Ta 3.32 0.00 0.00; Ta -3.32 0.00 0.00"}}, "added, as an interstitial": {"solution energy, eV": {"r²SCAN": 3.26, "PBEsol": 3.6, "RPBE": 3.27, "optB86b-vdW": 3.53}, "agreement": "r²SCAN, PBEsol, RPBE and optB86b-vdW put it from 3.26 to 3.60 eV, a spread of 10% of r²SCAN's value.", "in r²SCAN": {"form": "The guest lies off the sites, 1.29 Å from the nearest. Empty or shared site: Ta (1.3 Å from the guest). An atom of Ta lies off the sites, 2.33 Å from the guest.", "guest's nearest atoms' distances, Å": {"Ta": [2.33, 2.45, 2.45, 2.69, 2.69]}, "guest's Bader charge, e": -1.48, "guest's Bader volume, Å³": 18.9, "guest's moment, μB": 0.0, "relaxation volume, Å³": 23.8, "atoms around the guest (x y z from it, Å)": "Ta 1.63 0.00 -1.66; Ta -0.96 2.05 0.95; Ta -0.96 -2.05 0.95; Ta 0.88 0.00 2.54; Ta -2.53 0.00 -0.90; Ta 2.54 1.62 0.71; Ta 2.54 -1.62 0.71; Ta -0.72 1.62 -2.56; Ta -0.72 -1.62 -2.56; Ta -2.41 0.00 2.39", "strain energy of the fixed cell, eV": 0.18}}}, "compared": {"lowest of these sites": {"r²SCAN": "Ta site", "PBEsol": "Ta site", "RPBE": "Ta site", "optB86b-vdW": "Ta site"}, "each route's highest saddle over the guest on its lowest site, eV": {"as an interstitial": {"r²SCAN": 4.19, "PBEsol": 4.51, "RPBE": 4.14, "optB86b-vdW": 4.4}}}, "run_times": ["r²SCAN relaxation of the perfect supercell, in our DFT code (108 atoms): 93 s on 16 vCPUs (AMD EPYC).", "r²SCAN single points at the full cutoff, on the fine mesh with a search for lower electronic states, and on the coarse mesh, in our DFT code (108 atoms): 811 s on 16 vCPUs (AMD EPYC).", "single points in PBEsol, RPBE, optB86b-vdW, in our DFT code (108 atoms): 147 s on 8 vCPUs (AMD EPYC).", "relaxations of a reference crystal or molecule in each functional, in our DFT code, 4 runs (1 atoms): 5 to 12 s each on 8 vCPUs (AMD EPYC, Intel Xeon).", "a search for single sites' forms with the learned potential PET-OMat-S 1.0, which only proposes structures (108 atoms): 60 s on 4 vCPUs (AMD EPYC).", "r²SCAN relaxations of one site, in our DFT code (108 atoms): 158 s on 8 vCPUs (AMD EPYC).", "r²SCAN single points at the full cutoff, on the fine mesh with a search for lower electronic states, and on the coarse mesh, in our DFT code, 3 runs (108 to 109 atoms): 36 to 38 s each on one H100.", "single points in PBEsol, RPBE, optB86b-vdW, in our DFT code, 2 runs (108 to 109 atoms): 16 to 18 s each on one H100.", "a search for forms and paths with the learned potential PET-OMat-S 1.0, which only proposes structures (109 atoms): 288 s on 8 vCPUs (Intel Xeon).", "a stretch of the search for the lowest path, which is many r²SCAN relaxations and elastic bands, in our DFT code (109 atoms): 101 s on one H100."]}